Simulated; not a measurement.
{"formula": "CuNiF6", "space_group": "R-3", "property": "phonon spectrum", "method": {"name": "harmonic phonons by finite displacements in r²SCAN+U", "program": "The DFT code for the forces and phonopy 4.13 for the interpolation, with our own scripts for the force constants and sums", "known_error": "In our tests of r²SCAN on magnetic insulators, mostly with a U, the highest optical frequency at Γ, without any longitudinal shift, was typically 1% from the measured one and at worst 35% (17 crystals), and the entropy, which lacks the spins' part, up to 22% too low (4)."}, "notes": ["The force constants are from frozen waves at 8 distinct wavevectors, on a superlattice that is at least 14 Å across.", "The LO–TO splitting is from Born charges and ε∞ found by perturbation theory with PBEsol+U, on the crystal as relaxed in PBEsol+U, with a U of 7 eV on Cu and 6.2 eV on Ni, so the longitudinal modes and the highest frequency are less sure than the rest.", "The optical frequencies at Γ are without the shift of the longitudinal modes.", "The sums over the modes are given whether or not the crystal survives to each temperature, and leave out anharmonicity, thermal expansion and the spins' part.", "The forces are those of its calculated ferrimagnetic order at 0 K.", "An instability between the calculated wavevectors could be missed, as could a weak one to a uniform strain.", "The Debye temperature is that of a Debye spectrum with the same mean frequency, and can lie far from the usual one, which rests on the sound waves.", "The dispersion's lines are in the reciprocal axes of the conventional cell, and run from Γ up to the wave that doubles the primitive cell. A point with * is interpolated, which is least sure for the lowest branches, and can make a real mode imaginary. At ζ = 0 the longitudinal modes have their shift for that direction.", "Wavevectors q are in the reciprocal axes of the conventional cell.", "The remaining notes are on the crystal's structure and ground state.", "r²SCAN+U can choose the wrong magnetic order, or give one to a crystal that really has none."], "caution": "Some of these results are doubtful; see the notes after them.", "values": {"has_imaginary_modes": false, "highest_frequency_cm-1": 613, "optical_frequencies_at_gamma_cm-1": [150, 150, 190, 190, 231, 235, 253, 258, 258, 286, 316, 316, 386, 393, 393, 425, 425, 513, 530, 530, 586], "highest_longitudinal_frequency_at_gamma_cm-1": 612, "frequencies_at_zone_boundary_cm-1": {"q = (0, 1/2, 1)": [88, 100, 150, 150, 174, 190, 204, 205, 221, 224, 251, 258, 266, 276, 319, 395, 412, 423, 433, 514, 519, 527, 527, 559], "q = (1/2, 0, 1/2)": [124, 127, 135, 142, 164, 180, 191, 195, 231, 241, 261, 270, 302, 318, 335, 338, 354, 366, 450, 454, 506, 515, 607, 607], "q = (0, 0, 3/2)": [128, 128, 134, 134, 182, 184, 217, 217, 229, 229, 245, 246, 328, 328, 340, 340, 342, 344, 452, 452, 514, 514, 606, 608]}, "dispersion_cm-1": {"(ζ, 0, 0)": {"ζ = 0": [0, 0, 0, 150, 150, 190, 193, 231, 235, 253, 259, 272, 286, 316, 316, 386, 393, 402, 425, 425, 513, 530, 586, 612], "ζ = 3/8*": [90, 97, 131, 151, 157, 188, 192, 211, 221, 243, 264, 276, 280, 315, 326, 349, 373, 385, 448, 460, 505, 520, 595, 603], "ζ = 3/4": [84, 123, 139, 152, 168, 189, 194, 212, 225, 240, 247, 260, 298, 321, 326, 348, 353, 407, 448, 453, 514, 521, 592, 597], "ζ = 9/8*": [86, 100, 137, 147, 156, 200, 205, 212, 230, 240, 247, 263, 305, 313, 326, 348, 375, 376, 445, 462, 513, 519, 595, 602], "ζ = 3/2": [88, 100, 150, 150, 174, 190, 204, 205, 221, 224, 251, 258, 266, 276, 319, 395, 412, 423, 433, 514, 519, 527, 527, 559]}, "(ζ, ζ, 0)": {"ζ = 0": [0, 0, 0, 150, 150, 190, 193, 231, 235, 253, 259, 272, 286, 316, 316, 386, 393, 402, 425, 425, 513, 530, 586, 612], "ζ = 1/6*": [57, 97, 99, 151, 154, 192, 195, 221, 225, 239, 260, 281, 287, 314, 335, 347, 361, 406, 441, 454, 505, 525, 593, 608], "ζ = 1/4": [85, 130, 134, 155, 157, 185, 188, 196, 221, 246, 265, 270, 283, 315, 328, 335, 366, 412, 450, 451, 507, 522, 593, 597], "ζ = 1/3*": [111, 128, 138, 160, 165, 173, 191, 196, 215, 248, 254, 264, 280, 305, 312, 348, 391, 419, 446, 466, 510, 520, 582, 584], "ζ = 1/2": [88, 100, 150, 150, 174, 190, 204, 205, 221, 224, 251, 258, 266, 276, 319, 395, 412, 423, 433, 514, 519, 527, 527, 559]}, "(0, 0, ζ)": {"ζ = 0": [0, 0, 0, 150, 150, 190, 190, 235, 242, 259, 259, 270, 286, 316, 316, 387, 393, 393, 425, 425, 530, 530, 586, 609], "ζ = 3/8*": [34, 34, 53, 150, 150, 192, 192, 229, 239, 257, 257, 281, 284, 316, 316, 383, 383, 384, 434, 434, 526, 526, 588, 609], "ζ = 3/4*": [70, 70, 102, 151, 151, 197, 197, 225, 231, 252, 252, 275, 302, 318, 318, 365, 365, 374, 447, 447, 518, 518, 594, 610], "ζ = 9/8*": [104, 104, 146, 146, 146, 207, 207, 210, 233, 241, 241, 261, 323, 323, 324, 349, 349, 360, 452, 452, 514, 514, 601, 610], "ζ = 3/2": [128, 128, 134, 134, 182, 184, 217, 217, 229, 229, 245, 246, 328, 328, 340, 340, 342, 344, 452, 452, 514, 514, 606, 608]}}, "density_of_states": {"bin_width_cm-1": 40, "percent_of_modes": [0, 2, 5, 11, 11, 12, 10, 9, 6, 6, 5, 6, 7, 2, 7, 1]}, "mean_frequency_cm-1": 308, "mean_frequency_by_element_cm-1": {"Cu": 282, "Ni": 286, "F": 316}, "debye_temperature_of_the_mean_frequency_K": 591, "widest_gap_cm-1": 0, "zero_point_energy_meV_per_atom": 57.3, "vibrational_free_energy_meV_per_atom": {"50 K": 57, "100 K": 56, "200 K": 46, "298 K": 29, "600 K": -63, "1000 K": -241}, "vibrational_entropy_J_per_K_mol_atoms": {"50 K": 1.0, "100 K": 4.6, "200 K": 13.4, "298 K": 20.8, "600 K": 36.4, "1000 K": 48.7}, "isochoric_heat_capacity_J_per_K_mol_atoms": {"50 K": 2.5, "100 K": 8.6, "200 K": 16.8, "298 K": 20.4, "600 K": 23.6, "1000 K": 24.5}, "isochoric_specific_heat_at_298_K_J_per_g_K": 0.691, "mean_on_site_force_constant_N_per_m": {"Cu": 373, "Ni": 353, "F": 136}, "rms_displacement_along_one_axis_at_298_K_Å": {"Cu": 0.07, "Ni": 0.07, "F": 0.099}, "rms_displacement_along_one_axis_at_0_K_Å": {"Cu": 0.037, "Ni": 0.037, "F": 0.061}, "rms_displacement_by_axis_at_298_K_Å": {"Cu": {"c": 0.068, "perpendicular to c": 0.071}, "Ni": {"c": 0.069, "perpendicular to c": 0.071}, "F": {"c": 0.101, "perpendicular to c": 0.097}}}, "structure": {"cell": {"a": 4.894, "c": 12.991}, "sites": [["Cu", "3a", 0, 0, 0], ["Ni", "3b", 0, 0, 0.5], ["F", "18f", -0.0011, 0.3724, 0.2499]], "relaxed_in": "r²SCAN+U (U = 2.4 eV on Ni)", "starting_structure": "a calculated one from the Materials Cloud three-dimensional crystals database, as copied in the data set Massive Atomic Diversity"}, "ground_state": {"method": "r²SCAN+U", "program": "dft", "energy_above_hull_meV_per_atom": 21, "magnetic_order": "ferrimagnetic", "kind_of_order_is_decided_in_this_method": false}, "notes_on_the_results": {"notes": ["Those differ slightly, which adds to the error of any difference between the runs, and can by itself fail a check.", "The zone's boundary is listed only where a wave doubles the cell. The softest mode there has 41% of its kinetic energy on F, 31% on Cu and 28% on Ni.", "The spectrum has no gap wider than 6 cm⁻¹.", "The remaining notes are on the crystal's structure and ground state.", "The crystal has moments on Cu, which has no U, and in our tests on such compounds the gap in r²SCAN+U was typically a third of HSE06's."]}, "run_times": {"this_property": ["r²SCAN+U single point, 91 runs (spin-polarised): from 15 s (8 atoms, 288 k-points) to 3.5 min (32 atoms, 72 k-points) on 16 vCPUs, summing to 2.2 h.", "PBEsol+U single point (8 atoms, 100 k-points, spin-polarised): 13 s on 4 vCPUs (Intel Xeon).", "PBEsol+U search for the lowest filling of the orbitals, 2 runs (8 atoms, 3×3×3 k-mesh, spin-polarised, light settings): 3 to 89 s each on 4 vCPUs (Intel Xeon).", "PBEsol+U single point, 8 runs (8 atoms, spin-polarised): from 5 s (4×4×4 k-mesh, light settings) to 43 s (100 k-points) on 4 vCPUs (Intel Xeon), summing to 2.9 min.", "PBEsol+U relaxation (8 atoms, 100 k-points, spin-polarised, 6 steps): 17 s on 4 vCPUs (Intel Xeon).", "PBEsol+U single point with band energies, 3 runs (8 atoms, 432 k-points, spin-polarised): from 22 s (bands at 148 k-points) to 28 s (bands at 15 k-points) on 4 vCPUs (Intel Xeon), summing to 76 s.", "PBEsol+U DFPT permittivity and Born charges with their ground state (8 atoms, 196 k-points, further k-points of its own for the field's response, spin-polarised): 69 s on 16 vCPUs (Intel Xeon).", "phonopy, phonon spectrum and thermal properties from given force constants (8 atoms): 4 s on 4 vCPUs (AMD EPYC).", "phonopy, phonon density of states from given force constants (8 atoms): 3 s on 4 vCPUs (AMD EPYC).", "phonopy, phonon dispersion from given force constants (8 atoms): 2 s on 4 vCPUs (AMD EPYC).", "Together these used 35 vCPU-hours."]}}